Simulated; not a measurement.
{"formula": "K2CaUS4", "space_group": "P2/m", "property": "magnetic ordering temperature, exchange couplings and magnons", "method": {"name": "r²SCAN+rVV10 fit to collinear orders' energies, with a classical Monte Carlo", "program": "The DFT code and UppASD 6.0.2", "known_error": "Our tests had too few crystals with such spins to give its error."}, "notes": ["These values belong to the calculated collinear order, which may well not be the real one, and another order would have others.", "The couplings are from the energies of collinear orders, with the relaxed crystal held. 16 runs were made, in cells of up to 32 atoms. The k-meshes have 24 to 48 points.", "The Curie–Weiss temperature is much rougher than an ordering temperature, and can have the wrong sign where couplings compete.", "With the same couplings, quantum spins S would have mean-field and Curie–Weiss temperatures (S + 1)/S times as large as these classical ones.", "The remaining notes are on the crystal's structure and ground state.", "A partly filled 5f shell has several states in r²SCAN, and a calculation can end in one that is up to 0.1 eV per atom above the lowest, with another gap and another ranking of the magnetic orders.", "The ground state's moments on uranium are the spins alone, without the orbital moments that spin–orbit coupling brings. The real moments on uranium, and their order, may be quite different, or they may vanish.", "r²SCAN puts the filled 5f levels of uranium too high and the empty ones too low, so the real gap may be much wider than r²SCAN's.", "r²SCAN+rVV10 can choose the wrong magnetic order, or give one to a crystal that really has none."], "caution": "Some of these results are doubtful; see the notes after them.", "values": {"curie_temperature_K": null}, "structure": {"cell": {"a": 7.039, "b": 4.129, "c": 7.599, "beta": 107.99}, "sites": [["K", "1a", 0, 0, 0], ["K", "1e", 0.5, 0.5, 0], ["Ca", "1f", 0, 0.5, 0.5], ["U", "1g", 0.5, 0, 0.5], ["S", "2m", 0.2512, 0, 0.7039], ["S", "2n", 0.2746, 0.5, 0.2948]], "relaxed_in": "r²SCAN+rVV10", "starting_structure": "a calculated one from the Alexandria database"}, "ground_state": {"method": "r²SCAN+rVV10", "program": "dft", "energy_above_hull_meV_per_atom": 0, "magnetic_order": "ferromagnetic", "kind_of_order_is_decided_in_this_method": false}, "notes_on_the_results": {"notes": ["Because of the f moments of U, none of the figures below is given as a value.", "They are fitted to E = −Σ J e·e over pairs of unit vectors, so a positive J favours parallel spins. There are 5 couplings, out to 8.3 Å, which take in those of longer bonds. Of the couplings, 1 is too small to tell from none, and taken as none. The fit misses the energies by 0.03 meV per spin, where those energies span 15 meV per spin. The spins are U 2.0 μB, by the orders' net moments. Spin–orbit coupling is left out, and the functional describes the f moments of U badly, so what follows may be far from the truth.", "The chief couplings in meV, each with the first atom's number of such neighbours: U–U +7.34 (2 at 4.13 Å), +0.21 (2 at 7.04 Å), −0.08 (4 at 8.16 Å), +0.11 (2 at 8.26 Å).", "All of one atom's couplings add up to: U +15.0 meV.", "In the model this order is stable against every small turn, so no spiral, canting or other order lies lower.", "In a classical Monte Carlo (UppASD) it orders at 5.6 K, against 58 K in mean field. Its couplings of over a twentieth of the strongest join the spins only into chains. The Monte Carlo's figure then rests on what little holds the order together, and on the shape of the sample that was simulated, so it isn't given as a value. Whether and where the real crystal orders would also depend on quantum fluctuations and on the anisotropy, which is left out. The Curie–Weiss temperature is +58 K for these classical spins.", "Magnons, by UppASD's linear spin-wave theory without anisotropy: their band is 30 meV wide, and some spins twist almost freely, at least in one direction, so no stiffness is given for the long waves.", "The remaining notes are on the crystal's structure and ground state.", "The magnetic order is undecided, since the lowest states are too close to rank with confidence."]}, "run_times": {"this_property": ["r²SCAN+rVV10 single point, 16 runs (spin-polarised): from 7 s (16 atoms, 48 k-points) to 49 s (32 atoms, 24 k-points) on 16 vCPUs, summing to 5.2 min.", "UppASD, classical Heisenberg Monte Carlo temperature scan with the model's ground state and spin waves (1 spin and 5 couplings per cell, supercells of some thousands of spins): 23 s on 16 vCPUs (Intel Xeon).", "Together these used 90 vCPU-minutes."]}}